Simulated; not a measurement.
{"formula": "Ba2PtCu", "space_group": "R3m", "property": "electron–phonon coupling and superconductivity", "method": {"name": "Harmonic phonons and their coupling to the electrons by linear response in r²SCAN, without spin–orbit coupling, and then the isotropic Eliashberg equations, with an assumed μ* of 0.13, the conventional value (arXiv:cond-mat/9604124), which we take at the phonons' root mean square energy", "program": "dft", "known_error": "In our tests on 39 superconductors it gave 0.3 to 5.5 times the measured transition temperature, and typically 1.3 times, on 20 its λ was typically 1.5 times the value inferred from experiment, and a few metals that hardly superconduct, or don't, got transitions of up to 12 K."}, "notes": ["The mesh of phonons stands for a supercell 13 Å wide. The electrons' smearing of 0.4 eV, with which the phonons were calculated, can hide a weak charge-density wave. For the sums over the Fermi surface, the phonons and their coupling were interpolated onto a much denser mesh.", "The anisotropic transition temperature is from equations that let the gap vary over the Fermi surface, and follow the density of states away from the Fermi level.", "A transition temperature of zero means that none was found down to 0.1 K."], "caution": "Some of these results are doubtful; see the notes after them.", "values": {"electron_phonon_coupling_lambda": 0.35, "lambda_by_the_element_that_moves": {"Ba": 0.19, "Pt": 0.1, "Cu": 0.06}, "three_lowest_branches_share_of_lambda_percent": 41, "most_strongly_coupled_share_of_the_zone_that_gives_half_of_lambda_percent": 44, "superconducting_temperature_K": 0.0, "superconducting_temperature_at_other_mu_star_K": {"0.10": 0.13, "0.16": 0}, "superconducting_temperature_anisotropic_K": 0.1, "sommerfeld_coefficient_with_phonon_enhancement_mJ_per_K2_per_mol_of_formula_units": 13, "states_of_both_spins_at_fermi_level_per_eV_per_atom": 0.99, "plasma_energy_eV": 3.3, "root_mean_square_fermi_speed_1e6_m_per_s": 0.39, "coupling_weighted_logarithmic_mean_phonon_energy_meV": 7.8, "coupling_weighted_root_mean_square_phonon_energy_meV": 9.8, "lambda_times_mean_square_phonon_energy_meV2": 33, "phonon_energy_below_which_half_of_lambda_lies_meV": 7.9, "highest_phonon_energy_meV": 20}, "structure": {"cell": {"a": 4.465, "c": 24.947}, "sites": [["Ba", "3a", 0, 0, 0], ["Ba", "3a", 0, 0, 0.1615], ["Pt", "3a", 0, 0, 0.4139], ["Cu", "3a", 0, 0, 0.7475]], "relaxed_in": "r²SCAN+rVV10", "starting_structure": "a calculated one from the Alexandria database"}, "ground_state": {"method": "r²SCAN+rVV10", "program": "dft", "energy_above_hull_meV_per_atom": 51, "magnetic_order": "none"}, "notes_on_the_results": {"notes": ["The values aren't for the structure given, but for the one to which it relaxes again in r²SCAN without dispersion forces, where its volume is 2.9% larger.", "With an eighth of the points on the mesh for the Fermi surface, λ comes out 2% lower. The full mesh's density of states is within 3% of the converged one. The phonons' own mesh wasn't refined. At q = (0, 0, 1.5) and q = (0.5, 0, 0.5) in the reciprocal axes of the cell that is given, where a distortion would double the primitive cell, the phonons are merely interpolated, so an instability there could be missed.", "The Fermi level lies on a narrow peak, where the density of states is 33% above its mean over about 0.2 eV either way. The smeared phonons don't feel that peak, and scattering would wash it out, so λ may be too high. Spin–orbit coupling is left out, which may matter with Pt."]}, "run_times": {"this_property": ["r²SCAN single point (4 atoms, 64 k-points): 6 s on 4 vCPUs (Intel Xeon).", "r²SCAN relaxation (4 atoms, 338 k-points, 4 steps): 18 s on 4 vCPUs (Intel Xeon).", "r²SCAN relaxation (4 atoms, 1,728 k-points, 3 steps): 16 s on 16 vCPUs (Intel Xeon).", "r²SCAN DFPT electron–phonon coupling with its ground state, Boltzmann resistivity and Eliashberg equations (4 atoms, 128 k-points, 16-point q-mesh, 3,456-point fine k- and q-mesh): 11 min on 16 vCPUs (Intel Xeon).", "Together these used 3.0 vCPU-hours."]}}